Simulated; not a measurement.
{"formula": "HfNb4S8", "space_group": "P6_3/mmc", "property": "relaxed structure and formation energy", "method": {"name": "r²SCAN", "program": "dft", "known_error": "On compounds other than oxides and halides in our tests, it missed measured formation enthalpies by 0.06 eV per atom and volumes by 1.6% on average. Its competing phases and elements may have used any of our builds. Put on one zero, their energies agreed within 0.13 meV per atom in nine of ten, but about one magnetic run in fifty ended in another state."}, "notes": ["A learned potential took the relaxation's first steps, and DFT finished it. No distortion of lower symmetry was looked for, except any that an order of spins or orbitals brings, so the crystal may be unstable against one.", "The values with spin–orbit coupling rest on a further run, with no atom moved. All the others leave it out.", "The hull is built from a list of measured and predicted phases of these elements, in the same method. Most of those were relaxed by a learned potential and then loosely by DFT, which in a few left the potential's cell as it was.", "In our tests the cohesive energies of 22 transition metals missed by 0.4 eV per atom on average, and a compound carries its elements' errors in proportion.", "A label such as Nb1 counts that element's sites, in the structure's order.", "The formation energy is relative to hcp Hf, bcc Nb and orthorhombic S₈.", "Our list of phases has no other structure of this formula, so none was compared."], "caution": "Some of these results are doubtful; see the notes after them.", "values": {"formation_energy_eV_per_atom": -1.46, "energy_above_hull_meV_per_atom": 0, "cohesive_energy_eV_per_atom": 5.75, "band_gap_eV": 0.06, "gap_is_direct": false, "least_direct_gap_eV": 0.36, "density_g_per_cm3": 5.41, "volume_Å3_per_atom": 19.06, "magnetic_order": "none", "formation_energy_with_spin_orbit_eV_per_atom": -1.46, "band_gap_with_spin_orbit_eV": 0.05, "least_direct_gap_with_spin_orbit_eV": 0.28, "dimensions_of_bonding": 3, "is_polar": false, "nearest_neighbours_Å": {"Nb–S": 2.45, "Hf–S": 2.53}, "neighbours": {"Hf": "6 S at 2.53 Å and 2 Nb at 3.19 Å [HfS₆ octahedron, angles 84 to 96°]", "Nb1": "6 S at 2.51 Å, 2 Hf at 3.19 Å and 6 Nb at 3.35 Å [NbS₆ trigonal prism]", "Nb2": "6 S (2 at 2.45 and 4 at 2.52 Å) and 6 Nb (2 at 3.23, 2 at 3.35 and 2 at 3.47 Å) [NbS₆ trigonal prism]", "S1": "3 Nb at 2.45 Å", "S2": "3 Nb (1 at 2.51 and 2 at 2.52 Å) and 1 Hf at 2.53 Å"}, "lowest_mixture_of_other_formulas": [{"formula": "Nb2S3", "space_group": "P6_322", "share_of_atoms": 0.769, "formation_energy_eV_per_atom": -1.341, "structure_is_from": "our own calculations"}, {"formula": "HfS2", "space_group": "P-3m1", "share_of_atoms": 0.231, "formation_energy_eV_per_atom": -1.804, "structure_is_from": "the Materials Project"}], "energy_above_that_mixture_meV_per_atom": -12}, "structure": {"cell": {"a": 6.699, "c": 12.752}, "sites": [["Hf", "2a", 0, 0, 0], ["Nb", "2b", 0, 0, 0.25], ["Nb", "6h", 0.4941, 0.9882, 0.25], ["S", "4f", "1/3", "2/3", 0.125], ["S", "12k", 0.1681, 0.3362, 0.6264]], "relaxed_in": "r²SCAN", "before_relaxation": {"source": "a guess, made by putting other elements into another crystal's structure, and relaxing or resizing it with learned potentials", "space_group": "P6_3/mmc", "cell": {"a": 6.716, "c": 12.784}, "sites": [["Hf", "2a", 0, 0, 0], ["Nb", "2b", 0, 0, 0.25], ["Nb", "6h", 0.4923, 0.9846, 0.25], ["S", "4f", "1/3", "2/3", 0.1249], ["S", "12k", 0.1681, 0.3362, 0.6269]]}}, "notes_on_the_results": {"notes": ["With a gap as narrow as this crystal's, r²SCAN can put the wrong valley lowest, as it does in Ge.", "Through its 6 S, Hf shares faces with 2 Nb, and corners with 12 Nb. Through its 6 S, Nb1 shares faces with 2 Hf, and edges with 6 Nb. Through its 6 S, Nb2 shares edges with 6 Nb, and corners with 4 Hf.", "The relaxed crystal is itself among the listed phases, one built by analogy with a form of TiNb₄S₈.", "No lower state came from starting with parallel spins.", "The band gap is indirect, from Γ to M. The least direct gap lies at Γ.", "In r²SCAN, a gap as narrow as this crystal's is often half the real one, or less."]}, "run_times": {"relaxation_and_ground_state": ["The learned potential PET-MAD, first guess at the structure, which DFT may not use (26 atoms): 13 s on 4 vCPUs (AMD EPYC).", "r²SCAN single point, 3 runs (26 atoms): from 13 s (81 k-points, light settings) to 27 s (32 k-points, spin-polarised) on 4 vCPUs (AMD EPYC), summing to 55 s.", "r²SCAN single point, 3 runs (26 atoms): from 6 s (81 k-points, spin-polarised, light settings) to 15 s (256 k-points) on 16 vCPUs (AMD EPYC), summing to 34 s.", "r²SCAN relaxation (26 atoms, 108 k-points, 5 steps): 15 s on 16 vCPUs (AMD EPYC).", "r²SCAN single point with band energies, 2 runs (26 atoms, 108 k-points): 9 s (bands at 8 k-points) and 18 s (bands at 64 k-points) on 16 vCPUs (AMD EPYC).", "r²SCAN+SOC single point with band energies (26 atoms, 75 k-points, bands at 8 k-points): 22 s on 16 vCPUs (AMD EPYC).", "Together these used 31 vCPU-minutes."]}}